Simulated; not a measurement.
{"formula": "PbMnH2Cl8", "space_group": "C2/m", "property": "effective masses", "method": {"name": "r²SCAN+U+rVV10 without spin–orbit coupling or phonons, as the bare bands' conductivity masses, averaged over each edge's carriers at 300 K", "program": "The DFT code and BoltzTraP2 26.3.1"}, "notes": ["A carrier's mass is the harmonic mean over directions.", "The distance to the next band is the least at one k-point, among the states within 0.1 eV of the edge.", "The masses are averaged over magnetic domains.", "Spin–orbit coupling on its heavy atoms can change the masses markedly.", "The moments are held in their order, which a real crystal may have lost at 300 K. Another order, even of nearly the same energy, can halve or double a heavy mass.", "Values are capped at 50 mₑ. A heavier mass is only rough, and the interpolation's noise can make it far too light.", "These masses can depend strongly on the U, and with the same U two codes differed by a quarter in one of our tests. Real carriers in such a crystal may hop as small polarons, which are left out.", "The remaining notes are on the crystal's structure and ground state.", "In our tests on five chlorides and bromides, the gap in r²SCAN with a U was up to 1.5 eV too narrow.", "r²SCAN+U+rVV10 can choose the wrong magnetic order, or give one to a crystal that really has none."], "caution": "Some of these results are doubtful; see the notes after them.", "structure": {"cell": {"a": 10.005, "b": 7.105, "c": 7.83, "beta": 96.49}, "sites": [["Pb", "2a", 0, 0, 0], ["Mn", "2c", 0, 0, 0.5], ["H", "4i", 0.2679, 0, 0.7784], ["Cl", "4i", 0.2284, 0, 0.5311], ["Cl", "4i", 0.2961, 0, 0.9529], ["Cl", "8j", 0.0025, 0.2336, 0.7035]], "relaxed_in": "r²SCAN+U+rVV10 (U = 1.7 eV on Mn)", "starting_structure": "a calculated one from the Alexandria database"}, "values": {"electron_mass_mₑ": "over 50", "electron_masses_by_direction_mₑ": {"at 5° from [10−1]": 39, "at 9° from [101]": "over 50", "along b": "over 50"}, "electron_density_of_states_mass_mₑ": 17, "effective_density_of_conduction_states_at_300_K_per_cm3": 1.7e+21, "distance_to_the_next_conduction_band_of_its_spin_eV": 0.27, "hole_mass_mₑ": 1.9, "hole_masses_by_direction_mₑ": {"along c": 0.84, "along b": 3.7, "normal to the bc plane": 11}, "hole_density_of_states_mass_mₑ": 7.3, "effective_density_of_valence_states_at_300_K_per_cm3": 5e+20, "distance_to_the_next_valence_band_of_its_spin_eV": 0.0}, "ground_state": {"method": "r²SCAN+U+rVV10", "program": "dft", "energy_above_hull_meV_per_atom": 54, "magnetic_order": "antiferromagnetic"}, "notes_on_the_results": {"notes": ["Electrons: 39.2 mₑ at 5° from [10−1], 110 at 9° from [101] and 130 along b, with a harmonic mean of 71. Their density-of-states mass, with all bands and valleys, is 16.6 mₑ. At the edge's own wavevector, the next band of its spin lies 0.40 eV higher. Among the states within 0.1 eV of the edge, that vertical distance falls to about 0.27 eV.", "The gap of these bands, 1.04 eV, is well under HSE06's, 1.80, but HSE06 can overstate the gaps of such compounds, so either may be the nearer.", "The magnetic cell is twice as large as the crystal's primitive cell. That folds the bands, so the next band can be the same one, brought from another wavevector.", "The remaining notes are on the crystal's structure and ground state.", "The crystal's relaxation began in space group P-1 with 12 atoms in the primitive cell, and ended within 0.03 Å of the higher symmetry of space group C2/m."], "on_the_method": {"known_error": "We have no test on magnets or on bands as narrow as its electrons', whose masses depend strongly on the functional and the U, and whose real carriers often hop as small polarons."}}, "run_times": {"this_property": ["r²SCAN+U+rVV10 single point with band energies, 5 runs (24 atoms, 72 k-points, spin-polarised): from 72 s (bands at 55 k-points) to 2.3 min (bands at 320 k-points) on 16 vCPUs (Intel Xeon), summing to 8.4 min.", "BoltzTraP2, band interpolation and Boltzmann transport (24 atoms, 18 bands, 597 irreducible k-points): 11 s on 4 vCPUs (AMD EPYC).", "Together these used 2.3 vCPU-hours."]}}